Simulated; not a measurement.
{"title": "AsH₃(g) + Cl* → AsH₂* + HCl(g), at a surface Si atom on Cl-covered Si(111)", "sort": "exchange with a surface group", "process": "epitaxy on Si from the vapour, or its doping, pretreatment or contamination", "equation": "AsH₃(g) + Cl* → AsH₂* + HCl(g)", "surface": "Cl-covered Si(111): unreconstructed. Each dangling bond bears Cl. The site is a surface Si atom. In the equation, * marks a group on the surface.", "molecules": ["arsine"], "series": [{"series": "exchange with a surface group, as the reaction changes (crystal: Si; face: (111); cover of the other sites: Cl; at a surface Si atom)", "what_changes": "the reaction", "here": "AsH₃(g) + Cl* → AsH₂* + HCl(g)"}, {"series": "exchange with a surface group, as the face changes (reaction: AsH₃(g) + Cl* → AsH₂* + HCl(g); crystal: Si; cover of the other sites: Cl; at a surface Si atom)", "what_changes": "the face", "here": "(111)"}, {"series": "exchange with a surface group, as the crystal changes (reaction: AsH₃(g) + Cl* → AsH₂* + HCl(g); face: (111); cover of the other sites: Cl)", "what_changes": "the crystal", "here": "Si, at a surface Si atom"}], "method": {"slab": "The slab has 8 atomic layers, and was built at the bulk's r²SCAN+rVV10 lattice constants. Its lowest two layers are held, as is the underside's ending of H. The top's reconstruction and cover were chosen, and weren't tested against others. For this record DFT relaxed all but the 27 held atoms of the slab's 90 (Si₇₂H₉Cl₉), in a periodic cell of 11.53 by 11.53 Å at 120° (1.15 nm²) that is 32.5 Å high. Any DFT that went into making the slab beforehand, as for its lattice constants, was done in our DFT code, another plane-wave PAW code.", "dft": "Plane-wave PAW DFT in VASP 6.6.1, with a cutoff of 500 eV, a 2×2 mesh of k-points shifted from Γ by 0.5 and 0.5 of a step, Gaussian smearing of 0.02 eV and a dipole correction. Each gas is one molecule in a box, at the same cutoff. The PAW datasets are VASP's As_d, Cl_h, H_GW and Si, whose projectors are applied in real space on slabs. Structures were converged on r²SCAN+rVV10's own forces, to 0.03 eV/Å unless a doubt says otherwise, by our optimiser, in which a learned potential only chooses the next point. Each energy is then a single point from a fresh start, with its total moment held at a whole number. Where a closed shell on a slab had orbitals that polarise easily, or a narrow gap, a start with opposed moments was tried too, and a triplet if that won, if the gap was narrow or, in r²SCAN+rVV10, if one atom had filled and empty levels close together. A molecule with a small gap was tried at other total moments. Other methods began from r²SCAN+rVV10's moments, and on a slab kept an open shell's total. The lowest state is given, and that search can miss a lower one. The values in HSE06-D3(BJ), rev-vdW-DF2 and RPBE are such single points on r²SCAN+rVV10's structures, and not those methods' own minima or saddles. RPBE has no dispersion term, so can put a state that dispersion binds, as it does a large adsorbed molecule, far too high. Short launches in RPBE start each run, seed its spins, and print the charges of r²SCAN+rVV10's orbitals, which they then hold still. Their energies and forces, of which VASP can warn, aren't used.", "search": "Paths were searched with the potential PET-MAD (PET-MAD-S 1.6, learned from r²SCAN without spin), with D3(BJ) added. From 1 choice of reacting atoms it relaxed 104 poses with the bonds half made, tried to climb from 10 of them to saddles, and drove the bonds from 10 other starts, and found 8 paths, repeats included. One of the lowest paths was then tried in DFT. Each saddle has a negative curvature in DFT, and was followed down on both sides. A lower path, or another reaction altogether, may exist. Any barrier between the gas and the path's start wasn't searched for in DFT.", "clusters": "A value “on a cluster” is the slab's in HSE06-D3(BJ), plus the named method's less HSE06-D3(BJ)'s on H12AsClSi4, which is cut from each structure around the reacting atoms, with H on its 9 cut bonds. A gas is its own cluster. Those runs are PySCF's, all-electron and scalar-relativistic (X2C), with density fitting and no counterpoise correction. The functionals are in x2c-TZVPPall with added diffuse functions, and the VV10 and rVV10 terms are evaluated on densities that were converged without them. CCSD(T) is on restricted Hartree–Fock orbitals in x2c-TZVPPall, with a frozen core, and without the empty natural orbitals that MP2 and HSE06 hardly fill. MP2 adds those orbitals and the step to x2c-QZVPPall with diffuse functions, without extrapolating. Whatever the cluster leaves out, such as most of a molecule's binding by dispersion, stays the hybrid's. As a test of the cut, the change from r²SCAN+rVV10 to HSE06-D3(BJ) in the barrier differs by 0.12 eV between cluster and slab, or 5% of that value. In six other cases, ωB97M-V's values on a cluster lay a mean 0.07 eV (6%) from its values on the whole slab in our DFT code, mostly binding more, and 0.19 eV (25%) for one adsorption.", "zero_point_terms": "They are harmonic, from the vibrations of 9 atoms at and around the reacting bonds, with all the others held. Each is for r²SCAN+rVV10's own states, and needn't suit a method whose value is between others. DFT's are from central differences of 0.03 Å, which soften the turning of an X–H, so that a free H₂'s or HF's reads up to about 200i cm⁻¹. "}, "known_errors": ["This sort of step hasn't been checked against measurements. Where 17 of our saddles' energies from the gas were set against experiments, mostly for small molecules on silicon and metals, r²SCAN+rVV10 was off by 0.38 eV on average (70% of their mean size), and too low in 16. On the same structures the error was 0.30 eV (55%) in rev-vdW-DF2, 0.28 eV (51%) in RPBE. These checks, and any counts of repeated searches, are from calculations in our DFT code, another code. On our DFT code's structures for 81 cases, VASP's barriers and energies differed from that code's by a mean 0.016 eV in r²SCAN+rVV10 (1.4% of their mean size), by 0.009 eV or less in HSE06-D3(BJ) and RPBE (under 1%), and by 0.031 eV in rev-vdW-DF2 (3%). In the 38 quickest of 64 cases that were repeated whole, r²SCAN+rVV10's values differed by a median 0.013 eV (1%). But three of those searches ended with another path or site, and had values up to fourfold, or 1.5 eV, apart.", "In 94 random steps of this kind, a second search with two to four times the tries found a path more than 0.1 eV lower, or one with no barrier, in 6, where barriers averaged 1.0 eV. Six slower ones hadn't ended, and neither search can find a mechanism that wasn't among its routes.", "In our DFT code, a finer k-mesh moved barriers and reaction energies by under 0.01 eV on average (under 1%), and by 0.17 eV at most.", "Energies are electronic ones, extrapolated to no smearing, with no zero-point, thermal or entropy terms and no spin–orbit coupling. They hold for this slab and coverage, and the slab's size wasn't varied for this case."], "reacting_bonds": {"site_and_mechanism": "the two bonds swap partners", "bonds_to_form": ["As91–Si5", "H92–Cl89"], "bonds_to_break": ["As91–H92", "Si5–Cl89"]}, "outcome": "One saddle was found on the path.", "values": [{"quantity": "barrier", "definition": "The energy of the saddle less that of the adsorbed complex. The path itself starts 0.05 eV above the latter, and no barrier between those two was calculated.", "eV": {"r²SCAN+rVV10": 2.45, "CCSD(T) on a cluster": 2.61, "HSE06-D3(BJ)": 2.32, "rev-vdW-DF2": 2.33, "RPBE": 3.25, "ωB97M-V on a cluster": 2.61}, "agreement": "The slab's 3 methods with dispersion span 0.13 eV, or 5% of r²SCAN+rVV10's value.", "zero_point_term_to_add_eV": {"r²SCAN+rVV10": -0.01}}, {"quantity": "saddle's energy from the gas", "definition": "The energy of the saddle less that of the reactants apart. It's negative where the saddle lies below the gas's level.", "eV": {"r²SCAN+rVV10": 2.3, "CCSD(T) on a cluster": 2.43, "HSE06-D3(BJ)": 2.13, "rev-vdW-DF2": 2.18, "RPBE": 3.32, "ωB97M-V on a cluster": 2.43}, "agreement": "The slab's 3 methods with dispersion agree on the sign, and span 0.17 eV, or 7% of r²SCAN+rVV10's value. RPBE, without dispersion, has the same sign as r²SCAN+rVV10.", "zero_point_term_to_add_eV": {"r²SCAN+rVV10": 0.01}}, {"quantity": "reverse barrier", "definition": "The energy of the saddle less that of the path's end.", "eV": {"r²SCAN+rVV10": 2.13, "CCSD(T) on a cluster": 2.34, "HSE06-D3(BJ)": 2.14, "rev-vdW-DF2": 2.02, "RPBE": 2.77, "ωB97M-V on a cluster": 2.29}, "agreement": "The slab's 3 methods with dispersion span 0.12 eV, or 6% of r²SCAN+rVV10's value.", "zero_point_term_to_add_eV": {"r²SCAN+rVV10": -0.02}}, {"quantity": "largest rise", "definition": "Each method's own largest rise from one state to a later one, between the reactants and the products, among the states that it calculated. In r²SCAN+rVV10 it's from the adsorbed complex to the saddle.", "eV": {"r²SCAN+rVV10": 2.45, "CCSD(T) on a cluster": 2.61, "HSE06-D3(BJ)": 2.32, "rev-vdW-DF2": 2.33, "RPBE": 3.32, "ωB97M-V on a cluster": 2.61}, "agreement": "The slab's 3 methods with dispersion span 0.13 eV, or 5% of r²SCAN+rVV10's value.", "zero_point_term_to_add_eV": {"r²SCAN+rVV10": -0.01}}, {"quantity": "adsorption energy", "definition": "The energy of the adsorbed complex less that of the reactants apart. It's negative where the gas binds, before it reacts. Only places near the reacting sites were searched.", "eV": {"r²SCAN+rVV10": -0.15, "CCSD(T) on a cluster": -0.18, "HSE06-D3(BJ)": -0.2, "rev-vdW-DF2": -0.15, "RPBE": 0.07, "ωB97M-V on a cluster": -0.18}, "agreement": "The slab's 3 methods with dispersion agree on the sign, and span 0.05 eV, or 33% of r²SCAN+rVV10's value. RPBE, without dispersion, has the opposite sign to r²SCAN+rVV10.", "zero_point_term_to_add_eV": {"r²SCAN+rVV10": 0.02}}, {"quantity": "reaction energy", "definition": "The energy of the products apart less that of the reactants apart. It's negative where the step releases energy. The surface after was relaxed from this path's end, and may not be in its lowest form.", "eV": {"r²SCAN+rVV10": 0.35, "CCSD(T) on a cluster": 0.26, "HSE06-D3(BJ)": 0.19, "rev-vdW-DF2": 0.33, "RPBE": 0.52, "ωB97M-V on a cluster": 0.3}, "agreement": "The slab's 3 methods with dispersion agree on the sign, and span 0.16 eV, or 46% of r²SCAN+rVV10's value. RPBE, without dispersion, has the same sign as r²SCAN+rVV10.", "zero_point_term_to_add_eV": {"r²SCAN+rVV10": -0.01}}, {"quantity": "reaction energy before anything leaves", "definition": "The energy of the path's end less that of the reactants apart.", "eV": {"r²SCAN+rVV10": 0.17, "CCSD(T) on a cluster": 0.1, "HSE06-D3(BJ)": -0.01, "rev-vdW-DF2": 0.16, "RPBE": 0.55, "ωB97M-V on a cluster": 0.15}, "agreement": "The slab's 3 methods with dispersion lie on both sides of zero, and span 0.18 eV, or 106% of r²SCAN+rVV10's value. RPBE, without dispersion, has the same sign as r²SCAN+rVV10.", "zero_point_term_to_add_eV": {"r²SCAN+rVV10": 0.03}}, {"quantity": "desorption energy of what leaves", "definition": "The energy of the products apart less that of the path's end. It includes the surface's relaxation afterwards, and no barrier to it was searched for.", "eV": {"r²SCAN+rVV10": 0.19, "CCSD(T) on a cluster": 0.16, "HSE06-D3(BJ)": 0.2, "rev-vdW-DF2": 0.17, "RPBE": -0.02, "ωB97M-V on a cluster": 0.16}, "agreement": "The slab's 3 methods with dispersion agree on the sign, and span 0.03 eV, or 16% of r²SCAN+rVV10's value.", "zero_point_term_to_add_eV": {"r²SCAN+rVV10": -0.04}}], "rate_constants": {"about": "log₁₀ of rates in s⁻¹ over one saddle at one site, by harmonic transition-state theory. Each takes its method's energies, and r²SCAN+rVV10's quantum vibrations of the atoms that the zero-point terms cover, with those under 50 cm⁻¹ raised to that. The spread is that of the methods with dispersion. It isn't the whole error, since tunnelling, other paths, anharmonic motion and the other atoms' entropy are left out. None is given where a barrier is too low for the theory, or from a molecule that the method binds by under 3kT. They haven't been checked against measurements, and aren't rates of growth or etching.", "tables": [{"of": "From the gas over the saddle. It's for a free site and an ideal gas at 1 Torr, and holds while adsorbed molecules mostly desorb again. None is given where they would mostly fill the site.", "rates": [{"celsius": 400, "log10_per_second": {"r²SCAN+rVV10": -15.8, "CCSD(T) on a cluster": -16.8, "HSE06-D3(BJ)": -14.5, "rev-vdW-DF2": -14.9, "RPBE": -23.4, "ωB97M-V on a cluster": -16.7}, "spread_in_decades": 2.3}, {"celsius": 600, "log10_per_second": {"r²SCAN+rVV10": -11.6, "CCSD(T) on a cluster": -12.4, "HSE06-D3(BJ)": -10.6, "rev-vdW-DF2": -11.0, "RPBE": -17.5, "ωB97M-V on a cluster": -12.4}, "spread_in_decades": 1.8}, {"celsius": 800, "log10_per_second": {"r²SCAN+rVV10": -9.0, "CCSD(T) on a cluster": -9.6, "HSE06-D3(BJ)": -8.2, "rev-vdW-DF2": -8.5, "RPBE": -13.8, "ωB97M-V on a cluster": -9.6}, "spread_in_decades": 1.4}, {"celsius": 1000, "log10_per_second": {"r²SCAN+rVV10": -7.2, "CCSD(T) on a cluster": -7.7, "HSE06-D3(BJ)": -6.5, "rev-vdW-DF2": -6.7, "RPBE": -11.2, "ωB97M-V on a cluster": -7.7}, "spread_in_decades": 1.2}]}, {"of": "From the adsorbed complex over the saddle. The molecule can desorb instead, so this doesn't rank gases by how readily they react.", "rates": [{"celsius": 400, "log10_per_second": {"r²SCAN+rVV10": null, "CCSD(T) on a cluster": null, "HSE06-D3(BJ)": -6.9, "rev-vdW-DF2": null, "RPBE": null, "ωB97M-V on a cluster": null}}]}]}, "notes": ["HSE06-D3(BJ)'s exact exchange is on VASP's coarser grid (PRECFOCK = Fast). "], "states": {"about": "All of these are r²SCAN+rVV10's, unless a key names another method. An atom's number is its place in the cell, and a bonded neighbour is any atom within about 1.3 times the sum of the covalent radii, which at a saddle can be a mere contact. Energies count from the surface before the step, with any arriving gas far away. An imaginary wavenumber is from DFT's curvature along a direction that the optimiser's model gave, so its size is roughly a lower limit. Stiff vibrations are the harmonic ones above 1300 cm⁻¹, of the atoms around the reacting bonds alone. A slab's gap and edges are those of the whole thin slab at its k-points, surface states and underside included, so they aren't the material's own. Those points omit Γ, so they can overstate even the slab's gap, and serve only to compare states. Where a molecule has no bound empty level, its LUMO is a state of its box. The dipole is the whole cell's, and is positive where its positive end is on top. Bader's charges are left out where their basins were doubtful, and on a slab with covalent bonds between like atoms, where their signs can mislead. Hirshfeld's are on another scale, and are usually several times smaller. ", "in_order": [{"state": "the surface before the step", "is": "a minimum", "lengths_Å": {"Si5–Cl89": 2.06}, "bonded_neighbours_Å": {"Si5": "Cl89 2.06, Si14 2.35, Si18 2.35, Si17 2.35", "Cl89": "Si5 2.06"}, "hirshfeld_charges_e": {"Si5": 0.1, "Cl89": -0.08}, "gap_eV": {"r²SCAN+rVV10": 1.19, "HSE06-D3(BJ)": 1.62}, "band_edges_from_the_vacuum_eV": {"r²SCAN+rVV10": {"highest_filled": -6.01, "lowest_empty": -4.82}, "HSE06-D3(BJ)": {"highest_filled": -6.32, "lowest_empty": -4.7}}, "dipole_e_Å": -0.69}, {"state": "the arriving gas", "is": "a molecule of AsH₃", "lengths_Å": {"As91–H92": 1.52}, "stiff_vibrations_per_cm": [2180, 2200, 2201], "bonded_neighbours_Å": {"As91": "H94 1.52, H93 1.52, H92 1.52", "H92": "As91 1.52"}, "hirshfeld_charges_e": {"As91": 0.09, "H92": -0.03}, "homo_lumo_gap_eV": {"r²SCAN+rVV10": 6.74, "HSE06-D3(BJ)": 6.83}}, {"state": "the adsorbed complex", "is": "a minimum off the path, the lowest that was found with the gas whole, which may lie at another site", "energy_eV": -0.15, "lengths_Å": {"As91–H92": 1.52, "As91–Cl89": 3.81, "As91–Cl88": 3.85}, "stiff_vibrations_per_cm": [2176, 2194, 2198], "bonded_neighbours_Å": {"Cl88": "Si9 2.06", "Cl89": "Si5 2.06", "As91": "H93 1.52, H92 1.52, H94 1.52", "H92": "As91 1.52"}, "hirshfeld_charges_e": {"Cl88": -0.06, "Cl89": -0.07, "As91": 0.07, "H92": -0.04}, "gap_eV": {"r²SCAN+rVV10": 1.19, "HSE06-D3(BJ)": 1.62}, "dipole_e_Å": -0.68}, {"state": "the path's start", "is": "a minimum", "energy_eV": -0.1, "lengths_Å": {"As91–Si5": 5.79, "H92–Cl89": 4.5, "As91–H92": 1.52, "Si5–Cl89": 2.06}}, {"state": "the saddle", "is": "a saddle", "energy_eV": 2.3, "lengths_Å": {"As91–Si5": 2.4, "H92–Cl89": 1.73, "As91–H92": 1.6, "Si5–Cl89": 3.33}, "angles_deg": {"H92–As91–Si5": 97, "Cl89–Si5–As91": 59, "As91–H92–Cl89": 124, "Si5–Cl89–H92": 65}, "imaginary_wavenumber_per_cm": 657, "stiff_vibrations_per_cm": [1627, 2261, 2300], "bonded_neighbours_Å": {"Si5": "Si14 2.34, Si17 2.36, Si18 2.37, As91 2.40", "Cl89": "none", "As91": "H94 1.49, H93 1.50, H92 1.60, Si5 2.40", "H92": "As91 1.60"}, "hirshfeld_charges_e": {"Si5": 0.05, "Cl89": -0.18, "As91": 0.17, "H92": 0.01}, "gap_eV": {"r²SCAN+rVV10": 1.22, "HSE06-D3(BJ)": 1.64}, "dipole_e_Å": -0.45}, {"state": "the path's end", "is": "a minimum", "energy_eV": 0.17, "lengths_Å": {"As91–Si5": 2.39, "H92–Cl89": 1.29, "As91–H92": 2.61, "Si5–Cl89": 5.89}, "stiff_vibrations_per_cm": [2204, 2220, 2763], "bonded_neighbours_Å": {"Si5": "Si18 2.35, Si17 2.35, Si14 2.35, As91 2.39", "Cl89": "H92 1.29", "As91": "H94 1.51, H93 1.51, Si5 2.39", "H92": "Cl89 1.29"}, "hirshfeld_charges_e": {"Si5": 0.03, "Cl89": -0.13, "As91": 0.07, "H92": 0.05}, "gap_eV": {"r²SCAN+rVV10": 1.2, "HSE06-D3(BJ)": 1.62}, "dipole_e_Å": -0.82}, {"state": "the surface after the step", "is": "a minimum", "lengths_Å": {"As91–Si5": 2.39}, "stiff_vibrations_per_cm": [2191, 2205], "bonded_neighbours_Å": {"Si5": "Si18 2.35, Si17 2.35, Si14 2.35, As91 2.39", "As91": "H93 1.52, H94 1.52, Si5 2.39"}, "hirshfeld_charges_e": {"Si5": 0.03, "As91": 0.05}, "gap_eV": {"r²SCAN+rVV10": 1.2, "HSE06-D3(BJ)": 1.62}, "band_edges_from_the_vacuum_eV": {"r²SCAN+rVV10": {"highest_filled": -5.84, "lowest_empty": -4.65}, "HSE06-D3(BJ)": {"highest_filled": -6.14, "lowest_empty": -4.52}}, "dipole_e_Å": -0.58}, {"state": "the leaving gas", "is": "a molecule of HCl", "lengths_Å": {"H92–Cl89": 1.28}, "stiff_vibrations_per_cm": [2978], "bonded_neighbours_Å": {"Cl89": "H92 1.28", "H92": "Cl89 1.28"}, "hirshfeld_charges_e": {"Cl89": -0.11, "H92": 0.11}, "homo_lumo_gap_eV": {"r²SCAN+rVV10": 7.79, "HSE06-D3(BJ)": 8.31}}]}, "structures": {"about": "Positions in Å of the reacting groups and the atoms that hold them, with the vacuum along +z. The slab is periodic in its plane, so two bonded atoms may be printed a cell apart. The minima and saddles are r²SCAN+rVV10's.", "the path's start": "Si5 1.93 5.55 17.66; Si14 1.93 3.33 16.89; Si17 0.00 6.66 16.89; Si18 3.85 6.66 16.90; Cl89 1.93 5.54 19.72; As91 1.81 3.46 23.07; H92 2.88 4.16 23.89; H93 1.80 2.28 24.02; H94 0.71 4.14 23.85", "the saddle": "Si5 1.92 5.46 17.71; Si14 1.93 3.29 16.83; Si17 0.00 6.64 17.00; Si18 3.82 6.67 17.01; Cl89 2.02 8.02 19.84; As91 1.95 5.10 20.09; H92 2.56 6.52 20.50; H93 2.25 3.69 20.46; H94 0.52 5.26 20.49", "the path's end": "Si5 1.92 5.57 17.75; Si14 1.92 3.36 16.93; Si17 0.02 6.65 16.90; Si18 3.83 6.66 16.90; Cl89 1.66 8.56 22.81; As91 1.91 5.76 20.13; H92 1.78 7.75 21.82; H93 3.02 4.75 20.28; H94 0.83 4.71 20.27"}, "run_times": ["relaxations with the learned potential PET-MAD and D3(BJ) (90 atoms): 24 s on 8 vCPUs (AMD EPYC).", "search for the step's paths with the learned potential PET-MAD and D3(BJ) (94 atoms): 2,859 s on 16 vCPUs (AMD EPYC).", "single points of a molecule or a capped cluster in HSE06-D3(BJ), ωB97M-V, r²SCAN+rVV10, in a triple-zeta basis, in PySCF, 7 runs (2 to 18 atoms): 10 to 184 s each on 8 vCPUs (AMD EPYC, Intel Xeon).", "CCSD(T) of a molecule or a capped cluster in a triple-zeta basis, with MP2 in a quadruple-zeta one, in PySCF, 4 runs (2 to 16 atoms): 9 to 181 s each on 8 vCPUs (AMD EPYC, Intel Xeon).", "CCSD(T) of a molecule or a capped cluster in a triple-zeta basis, with MP2 in a quadruple-zeta one, in PySCF, 3 runs (18 atoms): 333 to 348 s each on 16 vCPUs (AMD EPYC)."]}